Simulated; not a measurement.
{"molecule": "MoCl4(OEt)", "what": "How tetrachloro(ethoxo)molybdenum ionises, takes up an electron and breaks into ions, in the gas", "formula": "C2H5Cl4MoO", "ligands": {"OEt": "ethoxo"}, "about": "Each species is calculated as one molecule in vacuum, in its lowest form found. Molecules are chosen to fill series, and some have never been made.", "series": ["The ions of MoCl4X, in the gas", "The ions of MoClₙ(OEt), in the gas", "Ions by the loss of Cl from MoCl4X, in the gas", "Ions by the loss of Cl from MoClₙ(OEt), in the gas", "Ions by the loss of X from MoCl4X, in the gas", "Ions by the loss of OEt from MoClₙ(OEt), in the gas"], "method": {"program": "PySCF 2.15.1, with density fitting. Our own code converges most of its orbitals, by direct minimisation, moves the atoms, and does some of its sums in a faster order.", "structures": "Relaxed in ωB97X-D3(BJ) and def2-TZVP (def2-SVP on C and H past 12 atoms), with core potentials beyond Kr, and with diffuse s and p functions for an anion. Differences of its forces gave the harmonic vibrations. Hirshfeld's charges and spins rest on spherical, spin-restricted Hartree–Fock atoms in their ground configurations, with fractional fillings.", "search": "A neutral's shapes, conformers and spins were searched with the learned potential OrbMol-v2, and then with DFT. Each ion was relaxed in its likely spins, first in def2-SVP, from the neutral's structure, from forms that the potential proposed and, with up to 8 atoms, from stretched and bent ones. It's the lowest form that any start reached, even if its bonds changed. Other isomers weren't searched for, and may lie lower.", "energies": "Differences of single points on those structures, with all electrons and scalar relativity (X2C), in x2c-TZVPPall with diffuse s, p and d functions (on H, x2c-TZVPall with a diffuse s). Each electronic state is the lowest found in ωB97X-D3(BJ), and the other methods start from it. Open shells are unrestricted, and so is a singlet where that was found to lower it. The main method is ωB97M-V, whose VV10 term is added after convergence, and B2GP-PLYP is a double hybrid. Each species has the spin that is lowest in ωB97M-V, unless all three other functionals put another lower. PBE0, and r²SCAN more so, tend to spread a hole or an extra electron too widely, which makes such ions too stable. An anion counts only if it holds its electron, in ωB97M-V and at its own structure, since the energy of one that doesn't depends on the basis.", "shared_terms": "Every method's value includes the same spin–orbit shift, from two-component X2C with Boettger's screening, in a split-valence basis, with 30% exact and 70% non-collinear Slater exchange, whose spin part is scaled where a transition metal's spin would otherwise change. In tests that scaling itself lowered a state by up to 0.14 eV (2% of an ionisation energy), and which states had it isn't recorded. The shift can also miss much of a degenerate level's lowering, which matters most in small radicals of heavy metals. Adiabatic values and thresholds are for 0 K, with the same unscaled zero-point energies. Vertical ones have none. An affinity is positive where the anion lies below the neutral.", "neutrals_whose_search_was_refined_in_PBE0-D3(BJ)_in_dft": ["MoCl4", "OEt"]}, "checks_against_measurements": ["On 24 measured vertical ionisation energies of transition metals' compounds (d⁰ and d¹⁰ halides and oxides, metallocenes and two carbonyls), ωB97M-V is off by a mean of 0.22 eV (2.3%), which passes the limit of 5% that was set beforehand, as do its trends. It had no case like this one, so this counts as unchecked.", "On 23 measured adiabatic ionisation energies of transition metals' compounds (small oxides, carbonyls, Cp compounds and three monofluorides), ωB97M-V is off by a mean of 0.22 eV (2.9%), which passes the limit of 5% that was set beforehand, as do its trends. It had no case like this one, so this counts as unchecked.", "On 36 measured adiabatic electron affinities of transition metals' compounds (mostly oxides and carbonyls, with only two halides), ωB97M-V is off by a mean of 0.20 eV (9.8%), which passes the limit of 12% that was set beforehand, as do its trends. It had no case like this one, so this counts as unchecked.", "On 14 measured vertical detachment energies (two thirds of them of metal halides' closed-shell anions), ωB97M-V is off by a mean of 0.13 eV (2.7%), but that is too few to judge. It gave no value for 1 more. Its mean signed error is -2.0%, and its largest is 0.22 eV. Its differences between related molecules are 17% off, and 5 of the 5 that are clearly not zero have the right sign. The other methods' mean errors are PBE0-D3(BJ) 11.1% on 14, r²SCAN-D4 15.0% on 14, B2GP-PLYP-D3(BJ) 5.4% on 14, CCSD(T) 1.2% on 14.", "On 16 measured thresholds of dissociative ionisation (of halomethanes, three hydrides and three carbonyls), ωB97M-V is off by a mean of 0.25 eV (2.1%), which passes the limit of 3% that was set beforehand, as do its trends. It had no case like this one, so this counts as unchecked.", "Vertical affinities and the other thresholds have no check of their own."], "check_of_the_search": "120 of these molecules, of up to 25 atoms, were drawn at random and calculated again from other starts, with twice the search. Of 63 main-group ones, 59 kept their ionisation energies and adiabatic affinity within 0.05 eV (about 0.5% of an ionisation energy), and in 1 a value changed by over 0.2 eV or only one search found the ion. Of 57 with a transition metal, 54 kept their ionisation energies and adiabatic affinity within 0.05 eV (about 0.5% of an ionisation energy), and in none a value changed by over 0.2 eV or only one search found the ion.", "check_in_a_second_code": "Psi4 1.11 repeated ωB97M-V's single points for 56 small molecules drawn at random, from its own first guess and with no search for the electronic state. Of 99 adiabatic ionisation energies and affinities, 88 agree within 0.02 eV (about 0.2% of an ionisation energy, or 1% of an affinity), and 9 differ by over 0.1 eV. In 8 of those Psi4's total energies are the higher, as they would be if it stopped in a higher state. The median difference is 0.3 meV. ", "doubts": ["Some of these results are doubtful; see the notes after them."], "ionisation": {"vertical_ionisation_energy": {"eV": {"ωB97M-V": 9.11, "PBE0-D3(BJ)": 8.77, "r²SCAN-D4": 8.38, "B2GP-PLYP-D3(BJ)": 8.41}, "agreement": "They agree on its sign, and span 0.73 eV (8% of ωB97M-V's).", "of_which_eV": {"spin–orbit": 0.0}}, "adiabatic_ionisation_energy": {"eV": {"ωB97M-V": 8.79, "PBE0-D3(BJ)": 8.48, "r²SCAN-D4": 8.18, "B2GP-PLYP-D3(BJ)": 8.15}, "agreement": "They agree on its sign, and span 0.64 eV (7% of ωB97M-V's).", "of_which_eV": {"zero-point": 0.02, "spin–orbit": 0.0}}, "the_ion's_relaxation_from_the_neutral's_structure_in_ωB97M-V_eV": -0.34, "the_orbital_that_is_emptied_in_ωB97M-V": {"percent_on": {"Mo 4d": 60, "Cl 3p": 37}, "rms_radius_Å": 1.7, "without_that_electron_it_is_a": "singlet"}}, "attachment": {"vertical_electron_affinity": {"eV": {"ωB97M-V": 3.21, "PBE0-D3(BJ)": 3.0, "r²SCAN-D4": 2.74, "B2GP-PLYP-D3(BJ)": 2.84}, "agreement": "They agree on its sign, and span 0.47 eV (15% of ωB97M-V's).", "of_which_eV": {"spin–orbit": 0.0}}, "adiabatic_electron_affinity": {"eV": {"ωB97M-V": 3.77, "PBE0-D3(BJ)": 3.52, "r²SCAN-D4": 3.33, "B2GP-PLYP-D3(BJ)": 3.4}, "agreement": "They agree on its sign, and span 0.44 eV (12% of ωB97M-V's).", "of_which_eV": {"zero-point": 0.02, "spin–orbit": 0.0}}, "anion's_vertical_detachment_energy": {"eV": {"ωB97M-V": 4.1, "PBE0-D3(BJ)": 3.81, "r²SCAN-D4": 3.5, "B2GP-PLYP-D3(BJ)": 3.63}, "agreement": "They agree on its sign, and span 0.60 eV (15% of ωB97M-V's).", "of_which_eV": {"spin–orbit": -0.01}}, "the_ion's_relaxation_from_the_neutral's_structure_in_ωB97M-V_eV": -0.54, "the_extra_electron's_orbital_in_the_relaxed_anion_in_ωB97M-V": {"percent_on": {"Mo 4d": 66, "Cl 3p": 22, "O 2p": 6, "beyond the free atoms' filled and partly filled shells": 4}, "rms_radius_Å": 1.6, "without_that_electron_it_is_a": "doublet"}}, "breaking": {"a_threshold_is": "The least energy that an electron has to bring, for two parts at rest in their lowest forms. An ion can appear later than that, since no barrier or rate of breaking is calculated, and attachment happens only at the molecule's resonances, which aren't calculated either. A negative threshold means that the step gives out energy. To break a bond into neutrals or an ion pair, an electron usually has to excite the molecule first, which can take several eV more than the energy given. Only the breaks that are listed were calculated, and another, such as one within a ligand or the loss of H2 or HX, may need less.", "breaks": [{"parts": [{"species": "MoCl3(OEt)", "name": "trichloro(ethoxo)molybdenum", "spins": {"MoCl3(OEt)": "triplet", "MoCl3(OEt)⁺": "doublet", "MoCl3(OEt)⁻": "quartet"}, "in_ωB97M-V_eV": {"adiabatic ionisation energy": 8.08, "adiabatic electron affinity": 2.49}}, {"species": "Cl", "name": "chlorine atom", "spins": {"Cl": "doublet", "Cl⁺": "triplet", "Cl⁻": "singlet"}, "in_ωB97M-V_eV": {"adiabatic ionisation energy": 12.99, "adiabatic electron affinity": 3.59}}], "thresholds": [{"bond dissociation energy at 0 K": "MoCl4(OEt) → MoCl3(OEt) + Cl", "eV": {"ωB97M-V": 2.27, "PBE0-D3(BJ)": 2.4, "r²SCAN-D4": 2.62, "B2GP-PLYP-D3(BJ)": 2.56}, "agreement": "They agree on its sign, and span 0.35 eV (15% of ωB97M-V's).", "of_which_eV": {"zero-point": -0.06, "spin–orbit": -0.04}}, {"dissociative ionisation": "e⁻ + MoCl4(OEt) → MoCl3(OEt)⁺ + Cl + 2 e⁻", "eV": {"ωB97M-V": 10.35, "PBE0-D3(BJ)": 10.32, "r²SCAN-D4": 10.35, "B2GP-PLYP-D3(BJ)": 10.28}, "agreement": "They agree on its sign, and span 0.07 eV (1% of ωB97M-V's).", "of_which_eV": {"zero-point": -0.05, "spin–orbit": -0.04}, "dissociation_energy_of_MoCl4(OEt)⁺_into_these_in_ωB97M-V_eV": 1.56}, {"dissociative ionisation": "e⁻ + MoCl4(OEt) → MoCl3(OEt) + Cl⁺ + 2 e⁻", "eV": {"ωB97M-V": 15.26, "PBE0-D3(BJ)": 15.37, "r²SCAN-D4": 15.65, "B2GP-PLYP-D3(BJ)": 15.45}, "agreement": "They agree on its sign, and span 0.39 eV (3% of ωB97M-V's).", "of_which_eV": {"zero-point": -0.06, "spin–orbit": -0.01}, "dissociation_energy_of_MoCl4(OEt)⁺_into_these_in_ωB97M-V_eV": 6.47}, {"dissociative attachment": "e⁻ + MoCl4(OEt) → MoCl3(OEt)⁻ + Cl", "eV": {"ωB97M-V": -0.22, "PBE0-D3(BJ)": 0.12, "r²SCAN-D4": 0.48, "B2GP-PLYP-D3(BJ)": 0.32}, "agreement": "They disagree on its sign, and span 0.70 eV (318% of ωB97M-V's).", "of_which_eV": {"zero-point": -0.08, "spin–orbit": -0.04}, "dissociation_energy_of_MoCl4(OEt)⁻_into_these_in_ωB97M-V_eV": 3.55}, {"dissociative attachment": "e⁻ + MoCl4(OEt) → MoCl3(OEt) + Cl⁻", "eV": {"ωB97M-V": -1.31, "PBE0-D3(BJ)": -1.12, "r²SCAN-D4": -0.95, "B2GP-PLYP-D3(BJ)": -0.95}, "agreement": "They agree on its sign, and span 0.36 eV (27% of ωB97M-V's).", "of_which_eV": {"zero-point": -0.06, "spin–orbit": 0.0}, "dissociation_energy_of_MoCl4(OEt)⁻_into_these_in_ωB97M-V_eV": 2.46}, {"ion pair": "e⁻ + MoCl4(OEt) → MoCl3(OEt)⁺ + Cl⁻ + e⁻", "eV": {"ωB97M-V": 6.77, "PBE0-D3(BJ)": 6.8, "r²SCAN-D4": 6.78, "B2GP-PLYP-D3(BJ)": 6.77}, "agreement": "They agree on its sign, and span 0.03 eV (0% of ωB97M-V's).", "of_which_eV": {"zero-point": -0.05, "spin–orbit": 0.0}}]}, {"parts": [{"species": "MoCl4", "name": "molybdenum tetrachloride", "spins": {"MoCl4": "triplet", "MoCl4⁺": "doublet", "MoCl4⁻": "quartet"}, "in_ωB97M-V_eV": {"adiabatic ionisation energy": 8.97, "adiabatic electron affinity": 2.92}}, {"species": "OEt", "name": "ethoxyl radical", "spins": {"OEt": "doublet", "OEt⁺": "singlet", "OEt⁻": "singlet"}, "in_ωB97M-V_eV": {"adiabatic ionisation energy, to OEt⁺ (rearranged)": 6.28, "adiabatic electron affinity": 1.55}, "notes": ["OEt⁺ has 1 stretched or broken C–H bond (1.89 Å) and 1 new O–H contact at a bonding distance (0.98 Å).", "In the search's def2-SVP, the lowest form with the neutral's bonds is a triplet 3.9 eV higher, which may not be a minimum."]}], "thresholds": [{"bond dissociation energy at 0 K": "MoCl4(OEt) → MoCl4 + OEt", "eV": {"ωB97M-V": 2.16, "PBE0-D3(BJ)": 2.16, "r²SCAN-D4": 2.32, "B2GP-PLYP-D3(BJ)": 2.56}, "agreement": "They agree on its sign, and span 0.40 eV (19% of ωB97M-V's).", "of_which_eV": {"zero-point": -0.19, "spin–orbit": 0.0}}, {"dissociative ionisation": "e⁻ + MoCl4(OEt) → MoCl4⁺ + OEt + 2 e⁻", "eV": {"ωB97M-V": 11.14, "PBE0-D3(BJ)": 10.97, "r²SCAN-D4": 10.93, "B2GP-PLYP-D3(BJ)": 11.17}, "agreement": "They agree on its sign, and span 0.24 eV (2% of ωB97M-V's).", "of_which_eV": {"zero-point": -0.17, "spin–orbit": 0.0}, "dissociation_energy_of_MoCl4(OEt)⁺_into_these_in_ωB97M-V_eV": 2.35}, {"dissociative ionisation": "e⁻ + MoCl4(OEt) → MoCl4 + OEt⁺ (rearranged) + 2 e⁻", "eV": {"ωB97M-V": 8.44, "PBE0-D3(BJ)": 8.57, "r²SCAN-D4": 8.76, "B2GP-PLYP-D3(BJ)": 8.85}, "agreement": "They agree on its sign, and span 0.41 eV (5% of ωB97M-V's).", "of_which_eV": {"zero-point": -0.07, "spin–orbit": 0.0}, "dissociation_energy_of_MoCl4(OEt)⁺_into_these_in_ωB97M-V_eV": -0.35}, {"dissociative attachment": "e⁻ + MoCl4(OEt) → MoCl4⁻ + OEt", "eV": {"ωB97M-V": -0.76, "PBE0-D3(BJ)": -0.53, "r²SCAN-D4": -0.19, "B2GP-PLYP-D3(BJ)": -0.11}, "agreement": "They agree on its sign, and span 0.65 eV (86% of ωB97M-V's).", "of_which_eV": {"zero-point": -0.22, "spin–orbit": 0.0}, "dissociation_energy_of_MoCl4(OEt)⁻_into_these_in_ωB97M-V_eV": 3.01}, {"dissociative attachment": "e⁻ + MoCl4(OEt) → MoCl4 + OEt⁻", "eV": {"ωB97M-V": 0.62, "PBE0-D3(BJ)": 0.7, "r²SCAN-D4": 0.82, "B2GP-PLYP-D3(BJ)": 0.95}, "agreement": "They agree on its sign, and span 0.33 eV (53% of ωB97M-V's).", "of_which_eV": {"zero-point": -0.19, "spin–orbit": 0.0}, "dissociation_energy_of_MoCl4(OEt)⁻_into_these_in_ωB97M-V_eV": 4.39}, {"ion pair": "e⁻ + MoCl4(OEt) → MoCl4⁻ + OEt⁺ (rearranged) + e⁻", "eV": {"ωB97M-V": 5.52, "PBE0-D3(BJ)": 5.87, "r²SCAN-D4": 6.25, "B2GP-PLYP-D3(BJ)": 6.18}, "agreement": "They agree on its sign, and span 0.73 eV (13% of ωB97M-V's).", "of_which_eV": {"zero-point": -0.1, "spin–orbit": 0.0}}]}], "notes": ["In ωB97M-V the lowest dissociative ionisation here is e⁻ + MoCl4(OEt) → MoCl4 + OEt⁺ (rearranged) + 2 e⁻, at 8.44 eV. It's the lowest in the other methods too.", "Of the thresholds given, the lowest whose ion keeps its own bonds is e⁻ + MoCl4(OEt) → MoCl3(OEt)⁺ + Cl + 2 e⁻, at 10.35 eV.", "In ωB97M-V the form found of MoCl4(OEt)⁺ lies 0.35 eV above MoCl4 and OEt⁺ (rearranged), so it's at best metastable, and a loose complex of those would be lower.", "In ωB97M-V the lowest dissociative attachment here is e⁻ + MoCl4(OEt) → MoCl3(OEt) + Cl⁻, at -1.31 eV. It's the lowest in the other methods too."]}, "structures": [{"species": "MoCl4(OEt)", "spin": "doublet", "⟨S²⟩_in_ωB97M-V": 0.76, "starts_relaxed": {"by the learned potential": 32, "by DFT": 4}, "in_ωB97X-D3(BJ)": {"parts": [{"part": "Mo", "count": 1, "Hirshfeld_charge_e": 0.72, "Hirshfeld_spin": 0.79}, {"part": "Cl", "count": 1, "distances_Å": {"Mo–Cl": 2.295}, "Hirshfeld_charge_e": -0.23, "Hirshfeld_spin": 0.07}, {"part": "Cl", "count": 2, "distances_Å": {"Mo–Cl": 2.244}, "Hirshfeld_charge_e": -0.16, "Hirshfeld_spin": 0.05}, {"part": "Cl", "count": 1, "distances_Å": {"Mo–Cl": 2.316}, "Hirshfeld_charge_e": -0.23, "Hirshfeld_spin": 0.06}, {"part": "OEt", "count": 1, "distances_Å": {"Mo–O": 1.762}, "Hirshfeld_charge_e": 0.05, "Hirshfeld_spin": -0.02}], "angles_degrees": {"Cl–Mo–Cl": [87, 88, 89, 123, 172], "Cl–Mo–O": [91, 97, 117, 120]}, "zero_point_energy_eV": 2.09, "atoms_Å": "Mo 0.000 0.000 0.000; Cl -1.534 1.569 0.674; Cl 1.554 1.617 -0.053; Cl 1.679 -1.546 -0.393; Cl -0.496 -1.174 1.848; C -1.746 -2.631 -1.651; C -0.974 -1.556 -2.383; O -0.770 -0.406 -1.532; H -1.178 -2.991 -0.780; H -2.724 -2.254 -1.316; H -1.913 -3.481 -2.330; H -1.506 -1.173 -3.266; H 0.037 -1.889 -2.670"}}, {"species": "MoCl4(OEt)⁺", "spin": "singlet", "spins_relaxed": ["singlet", "triplet"], "starts_relaxed": {"by the learned potential": 52, "by DFT": 6}, "in_ωB97X-D3(BJ)": {"parts": [{"part": "Mo", "count": 1, "Hirshfeld_charge_e": 0.83}, {"part": "Cl", "count": 1, "distances_Å": {"Mo–Cl": 2.189}, "Hirshfeld_charge_e": 0.01}, {"part": "Cl", "count": 1, "distances_Å": {"Mo–Cl": 2.17}, "Hirshfeld_charge_e": 0.04}, {"part": "Cl", "count": 2, "distances_Å": {"Mo–Cl": 2.234}, "Hirshfeld_charge_e": -0.03}, {"part": "OEt", "count": 1, "distances_Å": {"Mo–O": 1.765}, "Hirshfeld_charge_e": 0.18}], "angles_degrees": {"Cl–Mo–Cl": [85, 90, 94, 116, 120, 124], "Cl–Mo–O": [84, 92, 96, 168]}, "zero_point_energy_eV": 2.108, "atoms_Å": "Mo 0.000 0.000 0.000; Cl -2.036 -0.060 0.803; Cl 0.712 1.956 -0.612; Cl 1.350 -1.774 -0.135; Cl 0.810 0.196 2.069; C -2.041 -2.222 -2.439; C -0.747 -1.469 -2.666; O -0.537 -0.520 -1.599; H -2.007 -2.800 -1.504; H -2.903 -1.540 -2.421; H -2.178 -2.927 -3.272; H -0.744 -0.869 -3.589; H 0.144 -2.120 -2.646"}}, {"species": "MoCl4(OEt)⁻", "spin": "triplet", "⟨S²⟩_in_ωB97M-V": 2.01, "spins_relaxed": ["singlet", "triplet"], "electronic_energies_of_other_low_spins_over_this_one_eV": {"singlet": {"ωB97M-V": 0.34, "PBE0-D3(BJ)": 0.35, "r²SCAN-D4": 0.38, "B2GP-PLYP-D3(BJ)": 0.37, "note": "This is a mixture of spins (⟨S²⟩ is 0.97 in ωB97M-V), so the pure singlet's gap may differ much. It's probably about twice as large."}}, "starts_relaxed": {"by the learned potential": 52, "by DFT": 6}, "in_ωB97X-D3(BJ)": {"parts": [{"part": "Mo", "count": 1, "Hirshfeld_charge_e": 0.57, "Hirshfeld_spin": 1.64}, {"part": "Cl", "count": 1, "distances_Å": {"Mo–Cl": 2.384}, "Hirshfeld_charge_e": -0.4, "Hirshfeld_spin": 0.1}, {"part": "Cl", "count": 2, "distances_Å": {"Mo–Cl": 2.293}, "Hirshfeld_charge_e": -0.28, "Hirshfeld_spin": 0.05}, {"part": "Cl", "count": 1, "distances_Å": {"Mo–Cl": 2.416}, "Hirshfeld_charge_e": -0.37, "Hirshfeld_spin": 0.1}, {"part": "OEt", "count": 1, "distances_Å": {"Mo–O": 1.847}, "Hirshfeld_charge_e": -0.24, "Hirshfeld_spin": 0.06}], "angles_degrees": {"Cl–Mo–Cl": [88, 89, 91, 126, 178], "Cl–Mo–O": [91, 116, 118]}, "zero_point_energy_eV": 2.07, "atoms_Å": "Mo 0.000 0.000 0.000; Cl 1.912 1.422 0.075; Cl 0.581 -0.929 2.015; Cl -1.971 -1.397 -0.020; Cl -1.369 1.821 -0.285; C 0.658 -3.256 -1.522; C 0.221 -1.983 -2.228; O 0.657 -0.836 -1.510; H 1.751 -3.268 -1.386; H 0.177 -3.320 -0.534; H 0.365 -4.141 -2.112; H -0.874 -1.960 -2.342; H 0.684 -1.913 -3.228"}}], "notes_on_the_results": {"doubts": ["ωB97M-V lies 0.36 eV outside the other functionals' range for e⁻ + MoCl4(OEt) → MoCl4⁻ + OEt⁺ (rearranged) + e⁻ (and over 0.3 eV for the adiabatic ionisation energy, the vertical ionisation energy and 1 more threshold), so the main value is unsure. In smaller compounds of transition metals where it did so, CCSD(T) usually lay towards the others.", "OEt keeps 1 imaginary mode, of up to 64i cm⁻¹, which pushing the atoms that way didn't remove."]}, "run_times": ["search over shapes, conformers and spins, with the learned potential OrbMol-v2, 2 runs (12 to 13 atoms): 52 to 56 s each on 4 vCPUs (AMD EPYC).", "ωB97X-D3(BJ) relaxations of a neutral species, with its vibrations, and its single points in four functionals and with spin–orbit coupling, and its ions at that structure, its Hartree–Fock orbitals and its dipole in small fields, in PySCF, 3 runs (5 to 13 atoms): 1,168 to 4,245 s each on 8 vCPUs (AMD EPYC).", "search over the ions' shapes, conformers and spins, with the learned potential OrbMol-v2, 4 runs (5 to 13 atoms): 22 to 136 s each on 4 vCPUs (AMD EPYC, Intel Xeon).", "ωB97X-D3(BJ) relaxations of a cation, with its vibrations, and its single points in four functionals and with spin–orbit coupling, in PySCF, 3 runs (5 to 13 atoms): 556 to 2,796 s each on 8 vCPUs (AMD EPYC, Intel Xeon).", "ωB97X-D3(BJ) relaxations of an anion, with its vibrations, and its single points in four functionals and with spin–orbit coupling, in PySCF, 3 runs (5 to 13 atoms): 1,162 to 5,252 s each on 8 vCPUs (AMD EPYC, Intel Xeon).", "ωB97X-D3(BJ) relaxations of a neutral species, with its vibrations, and its single points in four functionals and with spin–orbit coupling, and its ions at that structure, its Hartree–Fock orbitals and its dipole in small fields, in PySCF, 2 runs (1 to 8 atoms): 20 to 363 s each on 4 vCPUs (AMD EPYC).", "ωB97X-D3(BJ) relaxations of a cation, with its vibrations, and its single points in four functionals and with spin–orbit coupling, in PySCF, 2 runs (1 to 8 atoms): 14 to 271 s each on 4 vCPUs (AMD EPYC).", "ωB97X-D3(BJ) relaxations of an anion, with its vibrations, and its single points in four functionals and with spin–orbit coupling, in PySCF, 2 runs (1 to 8 atoms): 13 to 289 s each on 4 vCPUs (AMD EPYC)."]}